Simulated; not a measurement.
{"step": "SiI3N(CH3)2* → N(CH3)2* + SiI3*", "face": "tetragonal MoSi₂(110)", "about": "Part of a network of reactions for the thermal atomic layer deposition of MoSi2 on itself. The slab was cut from the crystal at rev-vdW-DF2's lattice (a = 3.215, c = 7.867 Å), and is 6.8 Å thick, with its lowest 50% of atoms held and Mo and Si outermost. In rev-vdW-DF2 its surface energy is 8% above that of the lowest face that was tried, (112), at chemical potentials midway between those of the film's equilibria with its two neighbouring solids. In rev-vdW-DF2's tests of this slab with Cl, CO and an adatom, a finer k-mesh than the energies' moved an energy of adsorption by up to 0.005 eV (0.2%), a wider cell (where the site was the same) by 0.007 eV (0.3%), and more held layers by 0.04 eV (2.1%), where the percentages are of those energies' mean size. The film is taken to be this form of the crystal, though it may grow in another, or be amorphous.", "method": "Plane-wave PAW DFT in our DFT code. rev-vdW-DF2 made the structures and vibrations, from starts that learned potentials proposed, and r²SCAN+rVV10, optB88-vdW and RPBE are single points on those structures. optB88-vdW is close kin to rev-vdW-DF2, so their agreement shows little, and RPBE has no dispersion, so it binds large fragments too weakly. A star marks what is adsorbed. Each fragment is alone in its cell on a clean face, where a film that grows is crowded and rough. Energies are electronic, with no zero-point energy unless they say so. The slab is Mo28Si56, with its lowest 42 atoms held, in a cell of 1.25 nm² by 25 Å, with a dipole correction. Its k-mesh is 2×2 shifted for structures and 3×3 for energies, which are extrapolated from a Gaussian smearing of 0.2 eV. Each energy had a search for lower electronic states. rev-vdW-DF2's also tested for a magnet, and the other methods have spin only where it found one. Wavenumbers are with the slab held still, so by the reduced mass the stretch of a bond to one of its atoms is too low, by up to about half where that atom is much the lighter. Reactants and products are each at their lowest found, and apart, from runs that aren't among those timed here. For a metal complex that any cycle doses, a whole silane, H2, O2, O3 and N2O, that is only among the forms in which it lands from the gas. Free molecules and solids were relaxed in rev-vdW-DF2 too, in cells and meshes of their own, and each method has one cutoff for them and the slab. Atoms count as bonded within 1.22 times the sum of their covalent radii plus 0.1 Å, and hollows of different stacking aren't told apart.", "search": "The learned potential PET-MAD began 18 scans and 40 guesses with the bonds half made, and refined the lowest, which it also tried at 24 other places. Another learned potential climbed from 32 copies of the lowest tops. DFT tried 2 of the lowest paths, and a lower one may exist. Moves between sites and conformers are taken to be faster than the step. One calculator jumped between all these structures, which is the likely cause of any warning on its trajectory's energy.", "known_errors": ["Against 15 barriers of small molecules on Ru, Rh, Ir and NiAl, derived from measurements (three are those of functionals that match molecular beams, one of them RPBE), the mean absolute error was 0.41 eV (46% of the mean size) in rev-vdW-DF2, 0.50 (55%) in r²SCAN+rVV10, 0.35 (39%) in optB88-vdW and 0.16 (18%) in RPBE. On average rev-vdW-DF2 put the 7 from the gas 0.56 eV (77%) too low, the 5 splittings on the surface 0.29 eV (31%) too low and the 3 recombinations 0.28 eV (22%) too high. In rev-vdW-DF2, 29 differences between them of over 0.2 eV (0.87 on average) were 58% off, and 86% had the right sign. So rev-vdW-DF2 missed our pass mark (0.2 eV and 25%, with differences under 50% off and 85% right in sign). RPBE met it. Trends between faces are barely tested. No measured case had a halogen, a precursor or a large ligand, or was on Mo or a silicide.", "A random 162 steps were searched again on PET-MAD alone, about three times as hard and from another seed. In rev-vdW-DF2 its top was over 0.1 eV lower (about 14% of a typical barrier) in 24, and that much higher in 11. Only 10 of the lower ones were converged saddles that lead to the products, and those were at most 0.5 eV lower.", "As a test of the program alone, VASP made r²SCAN+rVV10 single points on the same structures for 1099 steps of smaller fragments without spin. Its barriers differed from our DFT code's by a mean 0.004 eV (0.6% of their mean size), and by at most 0.03."], "outcome": "The top is a saddle that was converged on DFT's forces, with a negative curvature along its mode. DFT relaxations from its two sides gave the structures before and after it. Those could stop at 0.05 eV/Å, so either may be a shelf and no true minimum.", "top_above_the_reactants_eV": {"r²SCAN+rVV10": 1.23, "optB88-vdW": 1.1, "RPBE": 1.26}, "top_above_the_free_molecule_eV": {"r²SCAN+rVV10": -1.52, "optB88-vdW": -1.81, "RPBE": 0.2, "signs": "differ, but only by RPBE's"}, "reaction_energy_eV": {"rev-vdW-DF2": -0.35, "r²SCAN+rVV10": -0.27, "optB88-vdW": -0.28, "RPBE": -0.31, "range": "0.08 eV, 26% of their mean size (0.08 eV without RPBE)", "signs": "agree"}, "rates": {"about": "By transition-state theory, at kT/h over the highest in free energy of the top and the two sides, with no tunnelling, diffusion or count of equivalent paths. Where two fragments meet, a constant is per site, and is to be multiplied by both coverages. The adsorbate's atoms vibrate harmonically on a rigid slab, with imaginary modes and those under 50 cm⁻¹ raised to that, which understates the entropy of what is loosely bound.", "°C": [200, 300, 400], "forward": {"rev-vdW-DF2_zero_point_change_to_the_top_eV": -0.06, "rev-vdW-DF2_prefactor_over_the_top_at_300_°C_per_s": "5.4e+12", "log10_rate_constant_per_s": {"rev-vdW-DF2": [3.7, 5.1], "r²SCAN+rVV10": [0.2, 2.4, 4.0], "optB88-vdW": [1.6, 3.6, 5.0], "RPBE": [-0.1, 2.2, 3.8], "range_without_RPBE": [1.6, 1.3, 1.1]}}, "backward": {"rev-vdW-DF2_zero_point_change_to_the_top_eV": -0.01, "rev-vdW-DF2_prefactor_over_the_top_at_300_°C_per_s": "1.5e+12", "log10_rate_constant_per_s": {"rev-vdW-DF2": [-3.0, -0.4, 1.5], "r²SCAN+rVV10": [-3.7, -0.9, 1.0], "optB88-vdW": [-2.4, 0.1, 1.9], "RPBE": [-4.5, -1.6, 0.4], "range": [2.1, 1.7, 1.5], "range_without_RPBE": [1.3, 1.0, 0.9]}}, "from_the_gas": {"about": "Of an ideal gas that is trapped at every collision, and then either leaves or takes this step, on 15 sites a nm².", "collisions_per_site_and_s_at_10_Pa": [3800.0, 3400.0, 3200.0], "log10_chance_per_collision": {"rev-vdW-DF2": [0.0, 0.0, 0.0], "r²SCAN+rVV10": [0.0, 0.0, 0.0], "optB88-vdW": [0.0, 0.0, 0.0], "RPBE": [-7.7, -7.2, -6.9], "range": [7.7, 7.2, 6.9], "range_without_RPBE": [0.0, 0.0, 0.0]}}}, "in_rev-vdW-DF2": {"apart": {"SiI3N(CH3)2*": "Si to 1 Si; I to 1 Mo (×3)", "N(CH3)2*": "N to 1 Mo", "SiI3*": "I to 1 Mo (×2); Si to 1 Mo and 1 Si"}, "along_the_path": {"before": {"eV_against_the_top_on_the_structures_mesh": -0.96, "parting_N5–Si10_Å": 1.89, "bonded": "N to 1 Mo; Si to 1 Si; I to 1 Mo (×2)"}, "top": {"eV_against_the_top_on_the_structures_mesh": 0.0, "parting_N5–Si10_Å": 3.88, "bonded": "N to 1 Mo; Si to 1 Si; I to 1 Mo (×2)"}, "after": {"eV_against_the_top_on_the_structures_mesh": -0.88, "parting_N5–Si10_Å": 3.42, "bonded": "N to 1 Si; Si to 1 Mo and 1 Si; I to 1 Mo (×2)"}}, "at_the_top": {"bonds_to_the_slab_Å": {"N5–Mo(s)": [2.15], "Si10–Si(s)": [2.49], "I12–Mo(s)": [2.89], "I13–Mo(s)": [2.87]}, "own_bonds_Å": {"C1–N5": 1.47, "N5–C6": 1.47, "Si10–I11": 2.56, "Si10–I12": 2.65, "Si10–I13": 2.62}, "bader_charge_e": -0.82, "bader_charges_e": {"C1": 0.3, "N5": -1.07, "C6": 0.29, "Si10": 0.72, "I11": -0.4, "I12": -0.36, "I13": -0.35}, "work_function_eV": {"clean": 4.45, "with_it": 4.46}, "d_band_centre_of_the_bonded_atoms_when_clean_eV": -0.11, "largest_move_of_a_slab_atom_Å": 0.16, "wavenumbers_cm-1": "201i 43i 25 30 36 45 59 67 87 95 100 119 133 167 232 236 262 296 308 316 516 896 994 1035 1079 1106 1172 1367 1389 1395 1407 1425 1439 2822 2863 2943 2947 2975 2989", "structure_Å": "C1 0.00 0.00 2.75; H2 -0.91 0.39 2.26; H3 0.65 0.86 3.01; H4 -0.33 -0.48 3.69; N5 0.70 -0.99 1.92; C6 1.82 -1.50 2.71; H7 1.49 -1.69 3.75; H8 2.67 -0.77 2.76; H9 2.21 -2.45 2.32; Si10 -1.77 -3.90 2.62; I11 -0.98 -3.09 4.92; I12 -4.38 -3.56 2.84; I13 -1.12 -6.43 2.79; Mo(s) 0.08 -1.82 0.03; Si(s) -1.63 -3.79 0.14; Mo(s) -4.28 -3.38 -0.05; Mo(s) -0.85 -6.35 -0.06"}}, "run_times": ["a search for a fragment's poses with the learned potential PET-MAD (97 atoms): 1,532 s on 16 vCPUs (Intel Xeon).", "a search for a step's saddles with the learned potential PET-MAD (97 atoms): 1,967 s on 16 vCPUs (AMD EPYC).", "rev-vdW-DF2 search for a saddle and its ends in our DFT code, with the learned potential PET-MAD choosing the steps, 2 runs (97 atoms): 145 to 1,779 s each on 16 vCPUs (AMD EPYC, Intel Xeon).", "rev-vdW-DF2 relaxation of a slab in our DFT code (84 atoms): 23 s on 16 vCPUs (AMD EPYC).", "rev-vdW-DF2 single point on a slab in our DFT code, with a search for lower electronic states, 3 runs (84 to 97 atoms): 23 to 313 s each on 16 vCPUs (AMD EPYC).", "r²SCAN+rVV10 single point on a slab in our DFT code, with a search for lower electronic states, 2 runs (84 to 97 atoms): 89 to 325 s each on 16 vCPUs (AMD EPYC, Intel Xeon).", "optB88-vdW single point on a slab in our DFT code, with a search for lower electronic states, 2 runs (84 to 97 atoms): 34 to 87 s each on 16 vCPUs (AMD EPYC, Intel Xeon).", "RPBE single point on a slab in our DFT code, with a search for lower electronic states, 2 runs (84 to 97 atoms): 37 to 194 s each on 16 vCPUs (AMD EPYC, Intel Xeon).", "searches for saddles and their ends with a learned potential, and not DFT (97 atoms): 21 s on one shared H100.", "rev-vdW-DF2 force constants of an adsorbate by finite differences in our DFT code, 3 runs (97 atoms): 382 to 494 s each on 16 vCPUs (AMD EPYC)."]}